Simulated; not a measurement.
{"formula": "LaZn2Sn2", "space_group": "Cmcm", "property": "optical response and colour of a metal", "method": {"name": "r²SCAN", "program": "dft", "known_error": "In our tests on 21 metals, its reflectance near 633 nm missed the measured one by 4 percentage points in the median, but by 19 to 28 in copper, TiN and AuAl₂, and in an earlier test by 38 in VN."}, "notes": ["The spectrum is that of independent particles, without local fields or spin–orbit coupling. The free electrons' damping isn't calculated, but taken as 0.1 eV. The transitions between bands are smeared by 0.1 eV, and their lifetimes, which would smooth peaks and dips, are left out.", "A reflectance is a flat surface's at normal incidence, and the colour is that of its mirror reflection in daylight. They and ε are means over polarisations. The film is free-standing and has that mean ε, and the sunlight is AM1.5G. The sphere is far smaller than the wavelength, and a value for a range is a mean over photon energy. The dip is the lowest clear local minimum from 390 to 750 nm, and its place is only rough.", "r²SCAN misplaces the f levels of La, so the transitions from or to them are unreliable.", "The lowest plasmon is taken as the first energy at which ε₁ rises through zero with an ε₂ under 2, or under 5 if that zero is sharp. The strongest peak of energy loss can lie far higher. Over 8 eV ε₁ often grazes zero, so the plasmon can be many eV wide, and another zero could have counted. Its energy hasn't been tested against measurement."], "caution": "The crystal's structure or ground state is in some doubt; see the notes after the results.", "structure": {"cell": {"a": 4.438, "b": 23.634, "c": 4.478}, "sites": [["La", "4c", 0, 0.1394, 0.25], ["Zn", "4c", 0, 0.533, 0.25], ["Zn", "4c", 0, 0.9718, 0.25], ["Sn", "4c", 0, 0.3964, 0.25], ["Sn", "4c", 0, 0.7504, 0.25]], "relaxed_in": "r²SCAN", "starting_structure": "a guess, made by putting other elements into a known structure and scaling its cell"}, "values": {"unscreened_plasma_energy_of_free_electrons_eV": 4.3, "least_unscreened_plasma_energy_over_polarisations_eV": 2.24, "polarisation_of_plasmon_and_onset": "along c", "lowest_plasmon_eV": 13.15, "interband_onset_eV": null, "reflectance_percent": {"450 nm": 59, "550 nm": 62, "633 nm": 60, "650 nm": 60}, "permittivity_at_633_nm": {"ε1": -2.4, "ε2": 25}, "dip_in_reflectance": {"wavelength_nm": 410, "reflectance_percent": 57}, "interband_ε2": {"0.5 eV": 52, "0.75 eV": 40, "1 eV": 43, "1.25 eV": 41, "1.5 eV": 36, "2 eV": 26, "3 eV": 15, "5 eV": 6.3}, "plasmonic_quality_−ε1/ε2_at_633_nm": 0.09, "colour_CIELAB": {"L*": 83, "a*": -3, "b*": 2, "C*": 3}, "sunlight_absorbed_by_an_opaque_piece_percent": 36, "daylight_through_a_10_nm_film_percent": 17, "width_of_hyperbolic_range_eV": 0.0, "absorption_of_a_small_sphere_in_water_um2_per_um3": {"400 to 700 nm": 13, "700 to 1350 nm": 3.8}, "mean_interband_ε2_from_800_to_2500_nm": 42}, "ground_state": {"method": "r²SCAN", "program": "dft", "energy_above_hull_meV_per_atom": 76, "magnetic_order": "none"}, "notes_on_the_results": {"notes": ["The free electrons' plasma energy is 4.30 eV (5.0 along a, 2.2 along b and 5.0 along c). The plasmon is given for light polarised along c, where the crystal conducts best. With the transitions between bands, the lowest plasmon lies at 13.15 eV, where that polarisation's ε₁ rises through zero and ε₂, with the free electrons' part, is 0.38.", "For light polarised along c, the ε₂ of the transitions between bands is already over 1 at 0.3 eV, the lowest energy that is looked at, so no onset is given. A clear window, in which it stays under 1 just above the plasmon, is looked for only where the plasmon lies under 5 eV.", "At 633 nm, by axis, ε is 2.4 + 27i along a, −4.6 + 26i along b and −4.9 + 23i along c. Depending on the polarisation, it reflects 57% along a, 61% along b and 60% along c, a contrast of 4 points.", "The absorption of a small sphere of it in water has no strong, clear peak between 0.5 and 5 eV, but rises to 73 μm² per μm³ by 5 eV. The sphere's plasmon needs ε₁ near −3.5 and a small ε₂.", "From 0.3 eV, the lowest energy that is looked at, to 1.49 eV, ε₁ is negative for one polarisation and positive for another, and that is the widest of several such stretches. But to count as hyperbolic it has to be larger in size than ε₂ in both, and no such range is 0.05 eV wide. Within that stretch it comes nearest at 0.73 eV, where ε is −22 + 46i along a, 18 + 39i along b and −23 + 50i along c.", "The remaining notes are on the crystal's structure and ground state.", "The crystal's relaxation moved far from the starting structure."]}, "run_times": {"this_property": ["r²SCAN single point with independent-particle optics (10 atoms, 240 k-points, 154 bands, k·p interpolation between the k-points): 5.3 min on 4 vCPUs (Intel Xeon)."]}}